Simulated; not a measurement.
{"formula": "V3InSb5", "space_group": "P6/mmm", "property": "optical response and colour of a metal", "method": {"name": "r²SCAN+rVV10", "program": "dft", "known_error": "In our tests on 21 metals, its reflectance near 633 nm missed the measured one by 4 percentage points in the median, but by 19 to 28 in copper, TiN and AuAl₂, and in an earlier test by 38 in VN."}, "notes": ["The spectrum is that of independent particles, without local fields or spin–orbit coupling. The free electrons' damping isn't calculated, but taken as 0.1 eV. The transitions between bands are smeared by 0.1 eV, and their lifetimes, which would smooth peaks and dips, are left out.", "A reflectance is a flat surface's at normal incidence, and the colour is that of its mirror reflection in daylight. They and ε are means over polarisations. The film is free-standing and has that mean ε, and the sunlight is AM1.5G. The sphere is far smaller than the wavelength, and a value for a range is a mean over photon energy. The dip is the lowest clear local minimum from 390 to 750 nm, and its place is only rough.", "These are the figures of the magnetic order that is given, and can change much with that order. The plasma energy and colour can be far off if the moments are false. Its magnetic order, with its orbitals, has less symmetry than the structure, and so adds to any difference between polarisations. Domains, or warmth, would average that part out.", "The lowest plasmon is taken as the first energy at which ε₁ rises through zero with an ε₂ under 2, or under 5 if that zero is sharp. The strongest peak of energy loss can lie far higher. Over 8 eV ε₁ often grazes zero, so the plasmon can be many eV wide, and another zero could have counted. Its energy hasn't been tested against measurement.", "The remaining notes are on the crystal's structure and ground state.", "A non-collinear magnetic order, of which none was calculated, may be lower.", "r²SCAN+rVV10 can give a metal moments that are too large, or that the real one lacks, and can choose the wrong order."], "caution": "The crystal's structure or ground state is in some doubt; see the notes after the results.", "values": {"unscreened_plasma_energy_of_free_electrons_eV": 2.68, "polarisation_of_plasmon_and_onset": "across c", "lowest_plasmon_eV": 15.55, "interband_onset_eV": null, "reflectance_percent": {"450 nm": 50, "550 nm": 46, "633 nm": 50, "650 nm": 51}, "permittivity_at_633_nm": {"ε1": 3.3, "ε2": 19}, "dip_in_reflectance": {"wavelength_nm": 530, "reflectance_percent": 46}, "interband_ε2": {"0.5 eV": 45, "0.75 eV": 43, "1 eV": 28, "1.25 eV": 23, "1.5 eV": 25, "2 eV": 19, "3 eV": 18, "5 eV": 8.6}, "colour_CIELAB": {"L*": 74, "a*": 4, "b*": -2, "C*": 4}, "sunlight_absorbed_by_an_opaque_piece_percent": 47, "daylight_through_a_10_nm_film_percent": 26, "width_of_hyperbolic_range_eV": null, "absorption_of_a_small_sphere_in_water_um2_per_um3": {"400 to 700 nm": 12, "700 to 1350 nm": 4.8}, "mean_interband_ε2_from_800_to_2500_nm": 32}, "structure": {"cell": {"a": 5.415, "c": 8.583}, "sites": [["V", "3f", 0.5, 0, 0], ["In", "1b", 0, 0, 0.5], ["Sb", "1a", 0, 0, 0], ["Sb", "4h", "1/3", "2/3", 0.2686]], "relaxed_in": "r²SCAN+rVV10", "starting_structure": "a calculated one from the Open Quantum Materials Database"}, "ground_state": {"method": "r²SCAN+rVV10", "program": "dft", "energy_above_hull_meV_per_atom": 153, "magnetic_order": "ferrimagnetic", "kind_of_order_is_decided_in_this_method": false}, "notes_on_the_results": {"notes": ["The free electrons' plasma energy is 2.68 eV (3.0 across c and 1.9 along c). The plasmon is given for light polarised across c, where the crystal conducts best. That polarisation's ε₁ first rises through zero at 0.43 eV, but with an ε₂ of 63 that is too damped to count as a plasmon. The lowest zero that is sharp, or has little loss, is the plasmon at 15.55 eV.", "For light polarised across c, the ε₂ of the transitions between bands is already over 1 at 0.3 eV, the lowest energy that is looked at, so no onset is given. A clear window, in which it stays under 1 just above the plasmon, is looked for only where the plasmon lies under 5 eV.", "At 633 nm, by axis, ε is 1.9 + 22i across c and 6.2 + 15i along c. Depending on the polarisation, the reflectance runs from 43 to 55%, a contrast of 12 points.", "The absorption of a small sphere of it in water has no strong, clear peak between 0.5 and 5 eV, but rises to 57 μm² per μm³ by 5 eV. The sphere's plasmon needs ε₁ near −3.5 and a small ε₂.", "From 2.83 eV to 3.93 eV, ε₁ is negative for one polarisation and positive for another, and that is the widest of several such stretches. But to count as hyperbolic it has to be larger in size than ε₂ in both, and no such range is 0.05 eV wide. Within that stretch it comes nearest at 3.40 eV, where ε is −2.1 + 15i across c and 4.2 + 15i along c.", "The order of its spins splits polarisations that the structure makes alike, so its contrast between polarisations and any hyperbolic range may owe something to that order, and aren't given as values.", "The remaining notes are on the crystal's structure and ground state.", "The magnetic order is undecided, since most of the net moment is that of V spins, alone or in chains or layers, on which the other spins' couplings largely cancel, and no order was obtained that differs only in that these alternate.", "In its magnetic order, a distortion strains the crystal by up to 0.4% and shifts atoms by up to 0.01 Å, which is averaged out in the structure that is given."]}, "run_times": {"this_property": ["r²SCAN+rVV10 single point with independent-particle optics (9 atoms, 500 k-points, 142 bands, k·p interpolation between the k-points, spin-polarised): 88 s on 16 vCPUs (AMD EPYC)."]}}